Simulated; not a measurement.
{"formula": "NiPt6Zn", "space_group": "P4/mmm", "property": "Bader charges", "method": {"name": "r²SCAN, with Bader's analysis of the density", "program": "our DFT code", "known_error": "In our tests on over 100 crystals, our DFT code's and VASP's mean charges of an element differed by 0.01 e in the median, and by about 0.3 e at most, in perchlorates, where our DFT code's match a calculation with all the electrons."}, "notes": ["Sites are numbered by element in the order of the structure's list, and are given only where an element's atoms differ by 0.05 e or more.", "A Bader charge is not an oxidation state: in a salt it's usually smaller, and in an alloy it also counts how the atoms share the space.", "Our own script averages the atoms' charges, and gives any maximum of the density on a bond between two like atoms of a non-metal or metalloid to those atoms.", "Electrons between the atoms, as in an electride, count as an atom's unless the density has a maximum there.", "The values leave out spin–orbit coupling.", "The remaining notes are on the crystal's structure and ground state.", "r²SCAN can give a metal moments that are too large, or that the real one lacks, and can choose the wrong order."], "values": {"mean_charges_e": {"Ni": 0.57, "Pt": -0.23, "Zn": 0.81}, "charges_of_unlike_sites_e": {"Pt1": -0.18, "Pt2": -0.28, "Pt3": -0.23}, "mean_basin_volumes_Å3": {"Ni": 9.8, "Pt": 16.1, "Zn": 9.7}}, "structure": {"cell": {"a": 3.88, "c": 7.726}, "sites": [["Ni", "1a", 0, 0, 0], ["Pt", "1c", 0.5, 0.5, 0], ["Pt", "1d", 0.5, 0.5, 0.5], ["Pt", "4i", 0, 0.5, 0.2465], ["Zn", "1b", 0, 0, 0.5]], "relaxed_in": "r²SCAN", "starting_structure": "a calculated one from the Alexandria database"}, "ground_state": {"method": "r²SCAN", "program": "our DFT code", "energy_above_hull_meV_per_atom": 12, "magnetic_order": "antiferromagnetic"}, "run_times": {"this_property": ["Our DFT code, r²SCAN single point with Bader charges (16 atoms, 400 k-points, spin-polarised): 43 s on 16 vCPUs (AMD EPYC)."]}}